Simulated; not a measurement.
{"formula": "Rb4AuO4", "space_group": "I4/m", "property": "refractive index and optical absorption", "method": {"name": "r²SCAN by independent particles, moved to HSE06's gap, without excitons, local fields, phonons or spin–orbit coupling", "program": "dft"}, "notes": ["Coordinates of k are in the reciprocal axes of the conventional cell.", "The remaining notes are on the crystal's structure and ground state.", "The ground state's two gaps alone don't show whether spin–orbit coupling has inverted the bands.", "r²SCAN can choose the wrong magnetic order, or give one to a crystal that really has none."], "caution": "Some of these results are doubtful; see the notes after them.", "values": {"refractive_index_at_589_nm": null, "onset_of_direct_absorption_at_1_per_μm_eV": null}, "structure": {"cell": {"a": 8.155, "c": 5.706}, "sites": [["Rb", "8h", 0.204, 0.4047, 0], ["Au", "2a", 0, 0, 0], ["O", "8h", 0.0741, 0.7681, 0]], "relaxed_in": "r²SCAN", "starting_structure": "a calculated one from the Alexandria database"}, "ground_state": {"method": "r²SCAN", "program": "dft", "energy_above_hull_meV_per_atom": 54, "magnetic_order": "ferromagnetic", "kind_of_order_is_decided_in_this_method": false}, "notes_on_the_results": {"notes": ["The unshifted direct gap is under 0.15 eV. The dipoles grow as one over that gap, and a shift doesn't shrink them, so the absorption near the edge can be far too high. So none of the figures in these notes is given as a value.", "Optical spectrum by independent particles, in the DFT code with r²SCAN, without excitons, local fields, phonons or spin–orbit coupling. Every transition is moved up by 0.90 eV, which makes the least direct gap 1.05 eV, as in HSE06. The band gap in HSE06 is 1.02 eV, and without phonons nothing is absorbed between the two.", "The transition across r²SCAN's least direct gap, at the zone-boundary point k = (0.5, 0.5, 0), is forbidden or nearly so: its Kane energy 2|p|²/m is under 0.01 eV. No transition at that point up to 3.0 eV higher has a mean Kane energy of 1 eV.", "Averaged over polarisations, absorption reaches 1 per μm (10⁴ cm⁻¹) at 1.10 eV, which is 0.08 eV above the band gap of 1.02 eV, and 10 per μm at 1.72 eV. At 589 nm (2.10 eV) it is 3.6 per μm.", "The polarisations' onsets lie close together: their spread, from where one reaches 1 per μm to where all do, is 0.08 eV.", "Up to 8 eV, the mean ε₂, smoothed by 0.1 eV, has 6 peaks, of which the lowest in energy and the most prominent are 1.7 at 1.4 eV, 8.4 at 1.8 eV, 3.3 at 5.1 eV and 9.6 at 6.2 eV.", "With the ions held, the mean permittivity is 4.60 in the static limit, for a long-wave index of 2.14 and a birefringence of 0.587. At 589 nm the mean refractive index is 0.17 (0.03 across c and 1.64 along c), with a birefringence of 1.608. That photon's energy lies above the direct gap, so the index there is the real part of a complex one, and can change fast with the wavelength. The mean index doesn't rise from 656 nm to 486, where it is 2.14 and 1.60, so it has no Abbe number.", "Sunlight (AM1.5G) offers 47.3 mA/cm² above the band gap of 1.02 eV, of which a film 500 nm thick on a mirror, with no reflection at its front, absorbs 31.3. With only the radiative loss of a perfect absorber with that gap, the film's efficiency would be 20.6%.", "The shift exceeds the gap that it corrects, so the strength of the absorption near the edge is uncertain. In a magnet one shift for all transitions is crude, and those within an ion's own shell, which colour many such crystals, are missing. If p, d or f levels of Au form a band edge, spin–orbit coupling mixes them, which can brighten a weak or forbidden transition, though not one that parity forbids.", "The remaining notes are on the crystal's structure and ground state.", "The magnetic order is undecided, since the lowest states are too close to rank with confidence.", "The gap depends on the order: in r²SCAN and on the same k-points, another state, with opposed spins and no net moment, has a gap that is 0.11 eV wider.", "In r²SCAN, a gap as narrow as this crystal's is often half the real one, or less."], "on_the_method": {"known_error": "Our tests don't cover a spectrum that fails its checks."}}, "run_times": {"this_property": ["HSE06 single point with band energies (9 atoms, 45 k-points, bands at 6 k-points, spin-polarised): 23 s on 16 vCPUs (AMD EPYC).", "r²SCAN single point with independent-particle optics (9 atoms, 256 k-points, 128-point k-mesh for the optics, 77 bands, k·p interpolation between the k-points, spin-polarised): 57 s on 4 vCPUs (Intel Xeon).", "r²SCAN single point with independent-particle optics (9 atoms, 256 k-points, 1 k-point for the optics, 12 empty bands, spin-polarised): 25 s on 4 vCPUs (AMD EPYC).", "Together these used 12 vCPU-minutes."]}}